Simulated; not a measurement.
{"formula": "Ir2ZrAl", "space_group": "I4/mmm", "property": "optical response and colour of a metal", "method": {"name": "r²SCAN", "program": "dft", "known_error": "In our tests on 21 metals, its reflectance near 633 nm missed the measured one by 4 percentage points in the median, but by 19 to 28 in copper, TiN and AuAl₂, and in an earlier test by 38 in VN."}, "notes": ["The spectrum is that of independent particles, without local fields or spin–orbit coupling. The free electrons' damping isn't calculated, but taken as 0.1 eV. The transitions between bands are smeared by 0.1 eV, and their lifetimes, which would smooth peaks and dips, are left out.", "A reflectance is a flat surface's at normal incidence, and the colour is that of its mirror reflection in daylight. They and ε are means over polarisations. The film is free-standing and has that mean ε, and the sunlight is AM1.5G. The sphere is far smaller than the wavelength, and a value for a range is a mean over photon energy.", "The lowest plasmon is taken as the first energy at which ε₁ rises through zero with an ε₂ under 2, or under 5 if that zero is sharp. The strongest peak of energy loss can lie far higher. Over 8 eV ε₁ often grazes zero, so the plasmon can be many eV wide, and another zero could have counted. Its energy hasn't been tested against measurement."], "caution": "Some of these results are doubtful; see the notes after them.", "values": {"unscreened_plasma_energy_of_free_electrons_eV": 5.16, "least_unscreened_plasma_energy_over_polarisations_eV": 1.29, "polarisation_of_plasmon_and_onset": "along c", "lowest_plasmon_eV": 19.42, "interband_onset_eV": 1.13, "reflectance_percent": {"450 nm": 50, "550 nm": 47, "633 nm": 52, "650 nm": 54}, "permittivity_at_633_nm": {"ε1": 17, "ε2": 14}, "interband_ε2": {"0.5 eV": 0.68, "0.75 eV": 4.1, "1 eV": 6.7, "1.25 eV": 8.8, "1.5 eV": 10, "2 eV": 15, "3 eV": 18, "5 eV": 14}, "colour_CIELAB": {"L*": 75, "a*": 3, "b*": -2, "C*": 3}, "sunlight_absorbed_by_an_opaque_piece_percent": 43, "daylight_through_a_10_nm_film_percent": 20, "width_of_hyperbolic_range_eV": 1.6, "absorption_of_a_small_sphere_in_water_um2_per_um3": {"400 to 700 nm": 12, "700 to 1350 nm": 2.2}, "mean_interband_ε2_from_800_to_2500_nm": 6.5}, "structure": {"cell": {"a": 4.243, "c": 7.014}, "sites": [["Ir", "4d", 0, 0.5, 0.25], ["Zr", "2a", 0, 0, 0], ["Al", "2b", 0, 0, 0.5]], "relaxed_in": "r²SCAN", "starting_structure": "a calculated one from the Alexandria database"}, "ground_state": {"method": "r²SCAN", "program": "dft", "energy_above_hull_meV_per_atom": 10, "magnetic_order": "none"}, "notes_on_the_results": {"notes": ["The free electrons' plasma energy is 5.16 eV (1.3 across c and 8.7 along c). The plasmon is given for light polarised along c, where the crystal conducts best. That polarisation's ε₁ first rises through zero at 2.16 eV, but with an ε₂ of 5.7 that is too damped to count as a plasmon. The lowest zero that is sharp, or has little loss, is the plasmon at 19.42 eV.", "Up to 8 eV, the mean ε₂ of the transitions between bands has a local peak of 27 at 2.6 eV. For light polarised along c, the ε₂ of the transitions between bands first reaches 1 at 1.13 eV. A clear window, in which it stays under 1 just above the plasmon, is looked for only where the plasmon lies under 5 eV.", "At 633 nm, by axis, ε is 28 + 19i across c and −3.7 + 5.0i along c.", "Between 0.5 and 5 eV, a small sphere of it in water absorbs with its most prominent peak at 1.97 eV, where its cross-section for each volume is 16 μm² per μm³ and ε is −3.5 + 5.0i for the polarisation that absorbs most. By 5 eV that cross-section has risen further, to 35. The sphere's plasmon needs ε₁ near −3.5 and a small ε₂.", "From 0.3 eV, the lowest energy that is looked at, to 1.90 eV the crystal is hyperbolic: ε₁ is negative for one polarisation and positive for another, and in both larger in size than ε₂. The loss matters least at 0.68 eV, where ε is 29 + 4.7i across c and −148 + 24i along c. Its upper end is set by the negative ε₁, and just beyond it ε is −4.8 + 4.9i along c.", "Its free electrons move almost only along one direction. Such a metal often opens a gap by a Peierls distortion, which needs a larger cell or less symmetry than the relaxation allows."]}, "run_times": {"this_property": ["r²SCAN single point with independent-particle optics (4 atoms, 10×10×10 k-mesh, 60 bands, k·p interpolation between the k-points): 40 s on 4 vCPUs (AMD EPYC)."]}}